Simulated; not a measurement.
{"formula": "CuGaO2", "space_group": "R-3m", "property": "point defect", "of": {"defect": "Cu on Ga's site"}, "method": {"name": "DD-RSH-CAM supercell at one k-point, with the atoms held where r²SCAN left them after a search in PBEsol, and corrected for its size", "program": "VASP 6.6.1, with our DFT code for the band gap and the permittivities, and pydefect 0.10.1 for the correction", "known_error": "This sort of defect wasn't checked systematically, but donors' levels deeper than 0.1 eV were 0.4 eV from measured ones on average, and anion vacancies' 0.2 eV."}, "notes": ["Charges from 0 to −4 were calculated, in a supercell of 80 atoms whose images lie 10.3 Å apart. There, at one mean-value k-point, away from Γ, VASP relaxed 13 defect structures with PBEsol, and then, with r²SCAN, the best at each charge that the defect held. A relaxation stops, often at its first step in the second functional, once it is predicted to gain under 4 meV more in the first or 8 meV in the second, and that gain is counted. One that runs out of steps may have up to 50 meV left. The size correction (after Kumagai and Oba) uses a static permittivity of 6.9 to 11.3 by axis.", "Each charge's spin was chosen in PBEsol, at a k-point that splits degenerate levels, so a higher one may be the true one. Only the nearest neighbours are listed, so longer bonds may be left out.", "The remaining notes are on the crystal's structure and ground state.", "r²SCAN puts Cu's and Ag's filled d levels too high, so such a compound's gap is typically 0.8 to 1.5 eV too narrow, and can close."], "caution": "Some of these results are doubtful; see the notes after them.", "values": {"host_band_gap_eV": 3.18, "stable_charges": [0, -1], "further_charges_may_be_stable": true, "transition_levels": [{"charges": "0/-1", "above_valence_band_eV": 0.22, "below_conduction_band_eV": 2.95}]}, "structure": {"cell": {"a": 2.966, "c": 17.149}, "sites": [["Cu", "3a", 0, 0, 0], ["Ga", "3b", 0, 0, 0.5], ["O", "6c", 0, 0, 0.1079]], "relaxed_in": "r²SCAN", "starting_structure": "a calculated one from the Materials Project"}, "ground_state": {"method": "r²SCAN", "program": "our DFT code", "energy_above_hull_meV_per_atom": 0, "magnetic_order": "none"}, "notes_on_the_results": {"notes": ["VASP then ran DD-RSH-CAM on three of the defect's structures and on the perfect cell, with the atoms held. Those are the states that were stable in r²SCAN or might become so, and the hybrid hasn't tested any other charge. The valence-band top is the perfect cell's highest level, moved by r²SCAN's step from its k-point to the true top, and the gap of 3.2 eV is DD-RSH-CAM's by our DFT code. DD-RSH-CAM's share of exact exchange falls from 100% at short range to 18% at long range, which is the inverse of the crystal's electronic permittivity, and is half way between at 0.3 Å. In our tests DD-RSH-CAM gives Cu₂O its measured gap, but makes those of CuCl, CuBr and CuI 0.5 to 0.8 eV too wide.", "As the Fermi level rises through the gap, the defect's charge goes from 0 to −1. (0/−1) lies 0.22 eV above the valence-band top and 2.95 eV below the conduction-band bottom. No positive state was found to be stable in the gap.", "Counting from the valence-band top, the study from r²SCAN's energies, in HSE06's gap of 2.5 eV, has (0/−1) at 1.22 eV. That puts (0/−1) 1.23 eV below HSE06's conduction-band bottom.", "At a charge of −1, with one unpaired electron and 84% of the atoms' spin on one Cu, it has 6 O at 2.01 to 2.18 Å, where Ga had 6 O at 1.99 Å. At a charge of 0, with two unpaired electrons and 55% of the atoms' spin on one Cu, it has 6 O at 2.02 Å, where Ga had 6 O at 1.99 Å.", "At a charge of 0, DD-RSH-CAM leaves a force of 0.8 eV/Å, net of any in the perfect cell, on an atom, so that state might gain up to some tenths of an eV by relaxing.", "Where Cu has a partly filled d or f shell, its levels are less sure, since its structures and spins are r²SCAN's, and a hybrid too can misplace such a shell. No run was made at a positive charge, since the search stops where PBEsol shows no level of the defect's own for more holes, so such a state isn't ruled out."]}, "run_times": {"this_property": ["Our DFT code, r²SCAN DFPT permittivity and Born charges with their ground state (4 atoms, 432 k-points, further k-points of its own for the field's response): 43 s on 4 vCPUs (AMD EPYC 7R43).", "Our DFT code, RPA@r²SCAN dielectric matrix at one q-point with its ground state (4 atoms, 16 k-points, 391 empty bands, 150 eV screening cutoff): 3 s on 4 vCPUs (AMD EPYC).", "Our DFT code, DD-RSH-CAM single point (4 atoms, 432 k-points): 26 s on 16 vCPUs (AMD EPYC).", "Our DFT code, DD-RSH-CAM's screened stand-in single point with band energies (4 atoms, 432 k-points, bands at 2 k-points): 34 s on 16 vCPUs (AMD EPYC).", "Our DFT code, r²SCAN single point (4 atoms, 256 k-points): 2 s on 4 vCPUs (AMD EPYC).", "Our DFT code, HSE06 single point with band energies (4 atoms, 432 k-points, bands at 2 k-points): 19 s on 16 vCPUs (AMD EPYC).", "Our DFT code, r²SCAN single point with band energies (4 atoms, 400 k-points, bands at 4 k-points): 3 s on 4 vCPUs (AMD EPYC).", "Our DFT code, r²SCAN DFPT Γ-point phonons, permittivity and Born charges with their ground state (4 atoms, 432 k-points, further k-points of its own for the field's response): 21 s on 4 vCPUs (AMD EPYC).", "pydefect, finite-size charge corrections, 13 runs: 2 to 4 s each on 4 vCPUs, summing to 33 s.", "Its runs, timed or not, include those on the perfect crystal, and the semilocal search for the defect's structures."]}}